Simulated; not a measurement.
{"formula": "Cd2ZnSe3", "space_group": "Imm2", "property": "point defect", "of": {"defect": "Se vacancy", "site": ["Se", "2b", 0, 0.5, 0.7237]}, "method": {"name": "r²SCAN+rVV10 supercell at one k-point, searched from several starting structures in PBEsol, corrected for its size, and set against HSE06's band edges", "program": "VASP 6.6.1, with our DFT code for the band edges and the permittivity, and pydefect 0.10.1 for the correction", "known_error": "Seven anion vacancies' levels were 0.6 eV from measured ones on average; formation energies were 0.5 eV off for Schottky and Frenkel pairs, nearly all in halides, and a like calculation of neutral oxygen vacancies was 0.8 eV off."}, "notes": ["Charges from +2 to −2 were calculated, in a supercell of 48 atoms whose images lie 10.3 Å apart. There, at one mean-value k-point, away from Γ, VASP relaxed 14 defect structures with PBEsol, and then, with r²SCAN+rVV10, the best at each charge that the defect held. A relaxation stops, often at its first step in the second functional, once it is predicted to gain under 4 meV more in the first or 8 meV in the second, and that gain is counted. One that runs out of steps may have up to 50 meV left. The size correction (after Kumagai and Oba) uses a static permittivity of 9.7 to 9.9 by axis. Of two sites it is on the one that is lowest at a charge of +2, by 0.09 eV in PBEsol. Its other charges were started only there, and on another site its levels may differ.", "Only the nearest neighbours are listed, so longer bonds may be left out.", "The remaining notes are on the crystal's structure and ground state.", "The gap in r²SCAN+rVV10 is typically 20 to 30% too narrow, by our tests."], "values": {"host_band_gap_eV": 1.71, "stable_charges": [2, 0], "transition_levels": [{"charges": "+2/0", "above_valence_band_eV": 1.04, "below_conduction_band_eV": 0.67}], "formation_energy_with_fermi_level_at_valence_band_top_eV": {"+2": -0.21, "+1": 1.22, "0": 1.86, "-1": 3.91, "-2": 5.76}, "formation_energy_with_fermi_level_in_mid_gap_eV": 1.5, "growth_for_these_energies": {"favours_the_defect": "most", "chemical_potentials_from_elements_at_0_K_eV": {"Se": -1.45}, "in_equilibrium_with": ["the phases into which the crystal would decompose, in its place", "elemental Cd", "solid CdSe from the Materials Project"]}, "opposite_growth": {"chemical_potentials_from_elements_at_0_K_eV": {"Se": 0.0}, "in_equilibrium_with": ["the phases into which the crystal would decompose, in its place", "elemental Se"], "adds_to_formation_energy_eV": 1.45}, "capture_of_a_carrier": {"charge_before": 1, "captures": "electron", "zero_phonon_line_eV": 1.07, "relaxation_energy_eV": 0.79, "mean_phonon_energy_meV": 13, "huang_rhys_factor": 61.7, "classical_barrier_to_nonradiative_capture_eV": 0.02, "emission_peak_if_radiative_eV": null, "emission_width_at_300_K_eV": null}}, "structure": {"cell": {"a": 4.179, "b": 12.61, "c": 5.976}, "sites": [["Cd", "4d", 0, 0.3367, 0], ["Zn", "2a", 0, 0, 0.0014], ["Se", "2b", 0, 0.5, 0.7237], ["Se", "4d", 0, 0.1586, 0.7676]], "relaxed_in": "r²SCAN+rVV10", "starting_structure": "a calculated one from the Alexandria database"}, "ground_state": {"method": "r²SCAN+rVV10", "program": "our DFT code", "energy_above_hull_meV_per_atom": 8, "magnetic_order": "none"}, "notes_on_the_results": {"notes": ["Aligned by the mean electrostatic potential, HSE06's valence-band top lies 0.29 eV below r²SCAN+rVV10's, and its conduction-band bottom 0.25 eV above r²SCAN+rVV10's, whose gap is 1.17 eV with the supercell's settings. Unless it is said below, a deep level stays put while those edges move, so its depth changes by that edge's shift.", "The level (+2/0) takes more than one electron at once (negative U), and there the charge +1 lies 0.40 eV higher. No negative state was found to be stable in the gap (though the crossing (0/−1) lies only 0.34 eV inside the conduction band).", "At a charge of +2, its 2 nearest Zn (at first 2.48 Å away) move about 0.7 Å outwards, and its 2 nearest Cd (at first 2.64 Å away) move about 0.6 Å outwards. At a charge of 0, its 2 nearest Zn (at first 2.48 Å away) move about 0.5 Å outwards, and its 2 nearest Cd (at first 2.64 Å away) move about 0.75 Å inwards.", "At a charge of −2 it or the atoms near it can rearrange, but the best such structure that was found misses being stable by 0.48 eV where it comes nearest: one Cd atom nearby moves 1.1 Å towards the site, and then has 1 Zn at 2.62 Å, 3 Se at 2.82 to 3.16 Å and 1 Cd at 3.08 Å, while one other Cd atom moves 1.1 Å towards the site.", "These energies put the crystal 8 meV per atom above its competing phases of other formulas, which is within the functional's error, so it is taken as level with them, which narrows the chemical potentials' range or fixes them.", "At a charge of +1 the defect can capture an electron from the conduction-band bottom, which frees 1.07 eV. The atoms then move, by 7.1 amu^½ Å in mass-weighted distance, and give 0.79 eV to phonons, so the emission peaks at 0.28 eV. Of that relaxation, 0.08 eV is the correction for the cell's size, mostly for the ions' polarisation beyond it. The motion and its forces are only those within the cell. By the forces that set off that motion, the phonons' mean energy is 13 meV, and so the Huang–Rhys factor is 62. That makes the band 0.24 eV wide at half its height in the cold, and 0.48 eV at 300 K. The two states' parabolas cross 0.02 eV up, which is the classical barrier to capture without light. Any error in HSE06's gap passes into these energies. This capture is at the level (+1/0), 0.64 eV above the valence-band top and 1.07 eV below the conduction-band bottom. That isn't among the levels above, since the state at a charge of +1 misses being stable by 0.40 eV where it comes nearest. In that state, with one unpaired electron and 42% of the atoms' spin on two Cd, its 2 nearest Zn (at first 2.48 Å away) move about 0.6 Å outwards, and its 2 nearest Cd (at first 2.64 Å away) move about 0.3 Å inwards. Stiff modes rule the phonons' mean energy, so the Huang–Rhys factor is a lower bound. By these energies so much of what the capture frees goes to phonons that it would hardly give light, so its peak and width are only for information. In our tests in GaN, this method's emission peaks were 0.15 to 0.9 eV too low.", "With the Fermi level less than 0.10 eV above the valence-band top its energy is below zero, so it would form until it had pushed the Fermi level back."]}, "run_times": {"this_property": ["Our DFT code, r²SCAN single point, 2 runs (6 atoms): 7 s (64 k-points) and 7 s (243 k-points) on 4 vCPUs.", "Our DFT code, r²SCAN single point with band energies (6 atoms, 64 k-points, bands at 78 k-points): 6 s on 16 vCPUs (AMD EPYC).", "Our DFT code, r²SCAN single point with band energies, 2 runs (6 atoms, bands at 4 k-points): 8 s (64 k-points) and 11 s (135 k-points) on 4 vCPUs.", "Our DFT code, HSE06 single point (6 atoms, 135 k-points): 52 s on 16 vCPUs (AMD EPYC).", "Our DFT code, r²SCAN DFPT Γ-point phonons, permittivity and Born charges with their ground state (6 atoms, 144 k-points, 576-point k-mesh for the density and further k-points of its own for the field's response): 87 s on 16 vCPUs (AMD EPYC).", "pydefect, finite-size charge corrections, 19 runs: 2 to 4 s each on 4 vCPUs, summing to 53 s.", "Its runs, timed or not, include those on the perfect crystal, and any on an element, but not those behind its hull of competing phases."]}}